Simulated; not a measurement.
{"material": "amorphous Si₇₉Zr₂₁ oxide", "family": "silicate glasses and oxynitrides", "design": {"base": "Si", "second": "Zr", "second_percent": 21, "third": null, "third_percent": 0, "fourth": null, "fourth_percent": 0, "nitrogen": 0}, "nominal_atomic_percent": {"O": 66.67, "Si": 26.33, "Zr": 7.0}, "method": "One cell of this glass, which learned potentials quenched from the melt and DFT then relaxed. One cell's values scatter about the glass's. Springs kept the hot anions from pairing. So fast a quench leaves more disorder than a real glass has, and the composition may really crystallise or unmix. VASP then calculated the cells in r²SCAN+rVV10 at one k-point, without spin. A cell counts as relaxed if no force is over 0.15 eV/Å. A learned potential proposes how the ions follow a strain or a field, and directions in which it slides are pinned. That can leave one cell's modulus a fifth too high. The moduli are Voigt's averages, an upper bound. Neighbours are counted within 1.32 times the cation's usual distance to its three nearest anions, and their means are over the cations. The mean bond length averages each kind of bond's median. The formation energy is from the elements' crystals and molecules, whose runs had their own cutoff and k-meshes, with no correction. The electrons' responses are plain r²SCAN's. The spectrum is of independent electrons on a finer mesh, with the empty bands raised by HSE06's shift. Tauc's line is fitted where α is 30,000 to 200,000 per cm, and no gap is given where it ends well below the cells' lowest transitions. The index is at 633 nm, from ε∞ in a finite field, with that spectrum's dispersion.", "check_against_measurements": {"summary": "Against measurements on dense films and bulk glasses of oxides and oxynitrides, this method's mean error, and its root-mean-square error in a change, were: density 1% low and 5% (45 cases); Young's modulus 18% low and 21% (29 cases); index 1% high and 3% (34 cases); dielectric constant κ 3% low and 37% (76 cases); Tauc gap 13% low and 23% (31 cases, and 1 with no value). Over amorphous materials of all sorts, they were 1% high and 2% for 50 bond lengths, and 1% high and 13% for 53 coordination numbers. No formation energy or thermal conductivity was compared.", "properties": {"density": {"bar": "met", "least_change_taken_as_resolved": "12%"}, "Young's modulus": {"bar": "missed, with an error in a change of 21% (23% among films), against a bar of 11% and 64% for predicting no change", "least_change_taken_as_resolved": "26%"}, "refractive index": {"bar": "missed, with an error in a change of 4.1% among films, against a bar of 3.5% and 19% for predicting no change", "least_change_taken_as_resolved": "7%"}, "dielectric constant κ": {"bar": "missed, with an error in a change of 37% (45% among films), against a bar of 15% and 90% for predicting no change", "least_change_taken_as_resolved": "57%"}, "Tauc gap": {"bar": "missed, with an error in a change of 23%, against a bar of 9% and 39% for predicting no change", "least_change_taken_as_resolved": "26%"}, "mean bond length": {"bar": "missed, with an error in a change of 2.7% among films, against a bar of 2% and 22% for predicting no change", "least_change_taken_as_resolved": "4%"}, "mean coordination number": {"bar": "missed, with an error in a change of 13% (15% among films), against a bar of 10% and 69% for predicting no change", "least_change_taken_as_resolved": "17%"}}}, "atoms_in_the_cell": {"O": 68, "Si": 27, "Zr": 7}, "density_g_per_cm3": 2.561, "youngs_modulus_gpa": 60.607, "mean_coordination": 4.176, "mean_bond_length_angstrom": 1.716, "formation_energy_ev_per_atom": -3.089, "static_dielectric_constant": 5.119, "refractive_index": 1.546, "tauc_gap_ev": 6.002, "bulk_modulus_gpa": 46.835, "shear_modulus_gpa": 23.595, "electronic_dielectric_constant": 2.354, "hse06_gap_between_levels_at_gamma_ev": 5.716, "failures": [], "structure_from_the_learned_potential": {"cubic_cell_side_angstrom": 11.678, "positions_angstrom": {"O": [[6.799, 10.325, 6.225], [3.347, 3.834, 10.526], [6.164, 5.841, 6.76], [7.676, 9.42, 0.511], [6.884, 2.137, 7.463], [1.541, 6.344, 4.248], [1.494, 6.177, 6.785], [3.114, 10.447, 10.676], [2.339, 5.923, 0.176], [6.957, 7.464, 8.918], [0.346, 8.81, 3.832], [7.357, 1.466, 10.713], [7.578, 3.894, 0.371], [8.521, 9.326, 7.97], [8.422, 4.245, 6.547], [4.303, 7.646, 7.343], [1.798, 8.484, 0.016], [8.114, 10.856, 3.855], [10.016, 8.536, 0.02], [5.193, 1.661, 9.334], [10.263, 0.731, 3.117], [11.547, 1.374, 1.004], [8.945, 1.344, 5.107], [8.59, 6.861, 6.954], [11.603, 10.205, 8.551], [0.746, 3.562, 10.723], [4.509, 3.343, 7.443], [1.986, 5.68, 9.226], [9.334, 3.119, 10.346], [2.901, 10.359, 1.601], [0.261, 8.891, 6.367], [11.323, 4.911, 8.325], [8.322, 5.753, 2.203], [4.962, 8.714, 11.49], [8.985, 1.802, 1.016], [9.235, 10.716, 10.325], [4.301, 6.247, 10.14], [6.882, 6.394, 0.004], [5.729, 7.945, 5.161], [11.663, 6.689, 11.083], [8.832, 0.065, 7.416], [0.82, 10.899, 0.017], [7.637, 5.858, 4.646], [3.799, 10.848, 4.071], [3.853, 5.994, 5.44], [6.365, 4.102, 9.186], [3.716, 10.132, 6.518], [11.422, 1.071, 10.099], [4.735, 9.585, 8.941], [2.871, 8.394, 3.279], [10.478, 10.696, 5.047], [3.117, 0.963, 5.969], [0.812, 7.117, 1.951], [2.143, 1.454, 11.131], [5.276, 9.473, 2.641], [2.157, 4.005, 5.565], [9.487, 7.322, 9.439], [10.38, 1.941, 7.92], [9.372, 5.822, 11.52], [7.702, 8.174, 3.239], [1.865, 2.556, 8.642], [2.233, 9.008, 8.256], [0.183, 7.511, 8.527], [5.543, 11.227, 10.946], [6.79, 11.275, 8.769], [5.927, 6.625, 2.467], [9.804, 10.941, 1.114], [1.435, 10.85, 5.164]], "Si": [[6.252, 0.575, 9.931], [0.169, 9.84, 5.073], [7.343, 6.56, 3.244], [2.997, 11.124, 5.465], [0.661, 8.919, 7.926], [8.42, 7.75, 8.304], [8.303, 2.557, 11.444], [10.131, 0.786, 1.538], [4.633, 9.958, 10.509], [1.397, 7.669, 3.347], [0.782, 6.044, 8.224], [10.121, 7.131, 10.912], [8.052, 5.416, 0.661], [2.966, 5.425, 10.458], [9.147, 9.914, 0.064], [5.755, 2.852, 8.353], [5.033, 6.868, 6.124], [0.676, 0.803, 11.417], [9.411, 0.026, 4.292], [2.151, 10.025, 0.195], [3.757, 9.099, 7.76], [2.109, 2.825, 10.259], [7.731, 5.661, 6.245], [7.629, 10.642, 7.548], [3.667, 9.751, 2.878], [1.203, 7.046, 0.398], [2.274, 5.626, 5.492]], "Zr": [[11.018, 3.238, 9.37], [8.714, 2.256, 6.776], [2.809, 2.674, 6.859], [6.671, 9.554, 4.351], [10.268, 11.556, 8.886], [6.148, 5.949, 9.808], [6.258, 8.231, 1.212]]}}, "structure_relaxed_by_dft": {"cubic_cell_side_angstrom": 11.723, "positions_angstrom": {"O": [[6.867, 10.358, 6.238], [3.347, 3.853, 10.581], [6.206, 5.862, 6.776], [7.697, 9.442, 0.521], [6.917, 2.152, 7.513], [1.573, 6.369, 4.275], [1.542, 6.245, 6.82], [3.136, 10.501, 10.721], [2.354, 5.961, 0.173], [7.009, 7.475, 8.972], [0.368, 8.826, 3.894], [7.379, 1.491, 10.698], [7.63, 3.916, 0.322], [8.551, 9.35, 8.003], [8.456, 4.252, 6.576], [4.341, 7.682, 7.368], [1.807, 8.514, 11.702], [8.138, 10.891, 3.85], [10.046, 8.579, 0.009], [5.194, 1.649, 9.354], [10.218, 0.789, 3.108], [11.604, 1.342, 1.034], [8.961, 1.312, 5.164], [8.633, 6.873, 6.994], [11.655, 10.237, 8.652], [0.732, 3.587, 10.777], [4.505, 3.337, 7.474], [2.012, 5.683, 9.258], [9.359, 3.144, 10.296], [2.903, 10.363, 1.597], [0.114, 8.925, 6.445], [11.408, 4.927, 8.326], [8.332, 5.775, 2.193], [4.968, 8.752, 11.536], [9.046, 1.81, 0.921], [9.249, 10.761, 10.372], [4.321, 6.28, 10.187], [6.892, 6.418, 0.004], [5.77, 7.967, 5.181], [11.702, 6.718, 11.157], [8.878, 0.062, 7.483], [0.83, 10.935, 0.001], [7.695, 5.892, 4.664], [3.732, 10.909, 4.07], [3.888, 6.014, 5.471], [6.349, 4.109, 9.229], [3.811, 10.179, 6.516], [11.451, 1.09, 10.164], [4.736, 9.612, 8.978], [2.892, 8.427, 3.314], [10.528, 10.75, 5.006], [3.093, 0.957, 6.017], [0.85, 7.174, 1.963], [2.134, 1.471, 11.188], [5.285, 9.513, 2.666], [2.164, 4.037, 5.629], [9.558, 7.365, 9.461], [10.453, 1.943, 7.938], [9.39, 5.873, 11.545], [7.748, 8.207, 3.258], [1.842, 2.576, 8.704], [2.235, 9.084, 8.186], [0.235, 7.54, 8.605], [5.584, 11.26, 10.966], [6.802, 11.314, 8.775], [5.955, 6.677, 2.495], [9.828, 10.984, 1.12], [1.433, 10.823, 5.309]], "Si": [[6.274, 0.572, 9.943], [0.141, 9.853, 5.13], [7.383, 6.592, 3.262], [3.002, 11.154, 5.509], [0.644, 8.959, 7.972], [8.466, 7.772, 8.34], [8.343, 2.578, 11.414], [10.152, 0.795, 1.521], [4.653, 9.998, 10.544], [1.421, 7.697, 3.378], [0.818, 6.075, 8.252], [10.166, 7.173, 10.949], [8.078, 5.443, 0.644], [2.983, 5.452, 10.502], [9.168, 9.953, 0.068], [5.76, 2.85, 8.385], [5.07, 6.893, 6.151], [0.675, 0.797, 11.472], [9.429, 0.028, 4.292], [2.161, 10.055, 0.179], [3.786, 9.142, 7.765], [2.102, 2.849, 10.325], [7.777, 5.677, 6.267], [7.672, 10.674, 7.58], [3.671, 9.789, 2.891], [1.215, 7.083, 0.402], [2.305, 5.658, 5.529]], "Zr": [[11.09, 3.256, 9.378], [8.755, 2.254, 6.823], [2.79, 2.677, 6.907], [6.709, 9.581, 4.366], [10.315, 11.6, 8.949], [6.166, 5.963, 9.845], [6.268, 8.258, 1.209]]}}, "run_times": ["melt and quench on the learned potential PET-MAD-S 1.6 (with VASP's single points, to correct its pressure), 6 runs (99 to 102 atoms): 3,107 to 5,434 s each on 4 vCPUs (AMD EPYC, Intel Xeon).", "r²SCAN+rVV10 relaxation in VASP, 6 runs (99 to 102 atoms): 237 to 618 s each on 16 vCPUs (AMD EPYC, Intel Xeon).", "r²SCAN response to a field in VASP, 4 runs (99 to 102 atoms): 1,832 to 5,166 s each on 16 vCPUs (AMD EPYC).", "r²SCAN+rVV10 force constants in VASP, 4 runs (99 to 102 atoms): 561 to 752 s each on 16 vCPUs (AMD EPYC, Intel Xeon).", "r²SCAN+rVV10 elastic constants in VASP, 6 runs (99 to 102 atoms): 666 to 1,883 s each on 16 vCPUs (AMD EPYC, Intel Xeon).", "HSE06 levels in VASP, 4 runs (99 to 102 atoms): 168 to 244 s each on 16 vCPUs (AMD EPYC, Intel Xeon).", "r²SCAN optical spectrum in VASP, 4 runs (99 to 102 atoms): 377 to 905 s each on 16 vCPUs (AMD EPYC, Intel Xeon)."]}